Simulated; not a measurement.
{"formula": "MgAg7Ga2Sn2", "space_group": "Cmmm", "property": "Bader charges", "method": {"name": "r²SCAN, with Bader's analysis of the density", "program": "our DFT code", "known_error": "In our tests on over 100 crystals, our DFT code's and VASP's mean charges of an element differed by 0.01 e in the median, and by about 0.3 e at most, in perchlorates, where our DFT code's match a calculation with all the electrons."}, "notes": ["Sites are numbered by element in the order of the structure's list, and are given only where an element's atoms differ by 0.05 e or more.", "A Bader charge is not an oxidation state: in a salt it's usually smaller, and in an alloy it also counts how the atoms share the space.", "Our own script averages the atoms' charges, and gives any maximum of the density on a bond between two like atoms of a non-metal or metalloid to those atoms.", "Electrons between the atoms, as in an electride, count as an atom's unless the density has a maximum there.", "The values leave out spin–orbit coupling.", "The remaining notes are on the crystal's structure and ground state.", "r²SCAN puts grey tin, the reference for Sn, about 0.1 eV per atom too far below white tin, the metal (against the real difference in Mehl et al., arXiv:2010.07168). So a metal's formation energy can be about 0.1 eV too high for each Sn atom, as our fit to measured intermetallics also finds, with a wide scatter. That changes its energy above the hull only where elemental Sn is a competing phase."], "caution": "The crystal's structure or ground state is in some doubt; see the notes after the results.", "structure": {"cell": {"a": 5.863, "b": 5.896, "c": 13.215}, "sites": [["Mg", "2a", 0, 0, 0], ["Ag", "2b", 0.5, 0, 0], ["Ag", "4h", 0.2603, 0, 0.5], ["Ag", "8m", 0.25, 0.25, 0.1553], ["Ga", "4l", 0, 0.5, 0.3175], ["Sn", "4k", 0, 0, 0.3182]], "relaxed_in": "r²SCAN", "starting_structure": "a calculated one from the Alexandria database"}, "values": {"mean_charges_e": {"Mg": 1.58, "Ag": -0.29, "Ga": 0.08, "Sn": 0.15}, "charges_of_unlike_sites_e": {"Ag1": -0.48, "Ag2": -0.1, "Ag3": -0.34}, "mean_basin_volumes_Å3": {"Mg": 6.2, "Ag": 20.3, "Ga": 17.7, "Sn": 22.4}}, "ground_state": {"method": "r²SCAN", "program": "our DFT code", "energy_above_hull_meV_per_atom": 82, "magnetic_order": "none"}, "notes_on_the_results": {"notes": ["The remaining notes are on the crystal's structure and ground state.", "The crystal's relaxation moved far from the starting structure.", "The crystal's relaxation began in space group C2/m with 12 atoms in the primitive cell, and ended within 0.03 Å of the higher symmetry of space group Cmmm."]}, "run_times": {"this_property": ["Our DFT code, r²SCAN single point with Bader charges (12 atoms, 392 k-points): 42 s on 16 vCPUs (Intel Xeon)."]}}